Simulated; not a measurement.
{"formula": "Sr3HfV2O9", "space_group": "C2", "property": "magnetic ground state among collinear orders", "method": {"name": "r²SCAN+U (U = 1 eV on V)", "program": "dft", "known_error": "On oxides and halides with a U in our tests, it told rightly whether a magnet has a net moment or is an antiferromagnet in 158 of 184, missed measured ordered moments by 0.3 μB on average, and gave an order to 10 of 11 that really have none. Its competing phases and elements may have used one too. Put on one zero, their energies agreed within 0.13 meV per atom in nine of ten, but about one magnetic run in fifty ended in another state."}, "notes": ["The moments are spins alone, and a site's is that within a sphere whose radius is about 0.4 of its atom's shortest bond.", "A label such as O5 counts that element's sites, in the structure's order.", "The values with spin–orbit coupling rest on a further run, with no atom moved and the spins started along c. All the others leave it out.", "A U can give moments to a compound with one d electron that really has none, as it does the metal SrVO₃, and VO₂, whose ions really pair.", "With a U, an order of the d orbitals can distort a crystal far more than it really does."], "caution": "Some of these results are doubtful; see the notes after them.", "structure": {"cell": {"a": 9.714, "b": 5.549, "c": 6.838, "beta": 90.98}, "sites": [["Sr", "2a", 0, 0, 0], ["Sr", "4c", 0.1658, 0.5008, 0.3278], ["Hf", "2b", 0, 0.0014, 0.5], ["V", "4c", 0.1664, 0.5032, 0.8401], ["O", "2a", 0, 0.4882, 0], ["O", "4c", 0.0863, 0.7483, 0.6791], ["O", "4c", 0.0892, 0.2658, 0.6732], ["O", "4c", 0.1697, 0.0034, 0.3262], ["O", "4c", 0.2499, 0.718, 0.0044]], "relaxed_in": "r²SCAN+U (U = 1 eV on V)", "starting_structure": "a calculated one from the Alexandria database"}, "values": {"magnetic_order": "antiferromagnetic", "kind_of_order_is_decided_in_this_method": true, "net_moment_μB_per_formula_unit": 0.0, "site_moments_μB": {"V": [0.75, -0.75], "O5": [0.05, -0.05]}, "with_spin_orbit": {"sizes_of_spin_moments_μB": {"V": 0.75}}, "without_it_on_the_same_k_points": {"sizes_of_spin_moments_μB": {"V": 0.75}}, "list_of_orders": [{"order": "the ground state's order (spins opposed in none of the V–V pairs at 3.88 Å, all at 3.92 Å and all at 5.62 Å)", "energy_meV_per_magnetic_atom": -4.9}, {"order": "spins opposed in none of the V–V pairs at 3.88 Å, all at 3.92 Å and none at 5.62 Å", "energy_meV_per_magnetic_atom": -3.2}, {"order": "spins opposed in all of the V–V pairs at 3.88 Å, none at 3.92 Å and all at 5.62 Å", "energy_meV_per_magnetic_atom": -2.5}, {"order": "spins opposed in half of the V–V pairs at 3.88 Å, none at 3.92 Å and none at 5.62 Å", "energy_meV_per_magnetic_atom": -0.9}, {"order": "parallel spins", "energy_meV_per_magnetic_atom": 0}, {"order": "spins opposed in all of the V–V pairs at 3.88 Å, all at 3.92 Å and none at 5.62 Å", "energy_meV_per_magnetic_atom": 17.8}]}, "ground_state": {"method": "r²SCAN+U", "program": "dft", "energy_above_hull_meV_per_atom": 19}, "notes_on_the_results": {"notes": ["By their coarse meshes of k-points, the list's energies can be several meV off.", "The crystal's relaxation began in space group P-3m1 with 15 atoms in the primitive cell, and didn't keep that symmetry.", "Spins are parallel out to 3.87 Å, and opposed in all of the V–V pairs at 3.93 Å and in none at 5.55 Å. The spins form (100) layers 1.6 to 3.2 Å apart, two up and two down. The pairs that O bridges at over 140° are V–O–V at 3.87 Å (171°), all parallel; and V–O–V at 3.93 Å (175°), all opposed.", "This is the lowest state found from ten collinear starts. The list's distances and energies, per V, are from rougher runs with fewer k-points, on the structure relaxed from parallel spins. With the two compared states relaxed and with the full k-points, this state lies 5.1 meV per V below parallel spins. The list leaves out further states, from −0.4 up.", "The electrons with a U may settle in several states, and this is the lowest that a search found in this cell. The orbitals with a U have less symmetry than the starting structure, and the atoms were free to follow. A run that starts from free atoms' orbitals, with high parallel spins, ends instead in a metal. That lies 8 meV per atom above the lowest state that a search of the orbitals finds, with both on a starting guess that a learned potential had relaxed and DFT hadn't."]}}